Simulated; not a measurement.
{"formula": "RbMoCl6", "space_group": "C2/c", "property": "magnetic ground state among collinear orders", "method": {"name": "r²SCAN+U+rVV10 (U = 2.7 eV on Mo)", "program": "dft", "known_error": "On oxides and halides with a U in our tests, it told rightly whether a magnet has a net moment or is an antiferromagnet in 158 of 184, missed measured ordered moments by 0.3 μB on average, and gave an order to 10 of 11 that really have none. Its competing phases and elements may have used any of our builds. Put on one zero, their energies agreed within 0.13 meV per atom in nine of ten, but about one magnetic run in fifty ended in another state."}, "notes": ["The moments are spins alone, and a site's is that within a sphere whose radius is about 0.4 of its atom's shortest bond. That holds only a third to three quarters of a 4d or 5d ion's spin."], "caution": "Some of these results are doubtful; see the notes after them.", "values": {"magnetic_order": "ferromagnetic", "kind_of_order_is_decided_in_this_method": false, "net_moment_μB_per_formula_unit": 1.0, "magnetisation_T": 0.056, "site_moments_μB": {"Mo": 0.79}, "list_of_orders": [{"order": "parallel spins", "energy_meV_per_magnetic_atom": 0}, {"order": "spins opposed in none of the Mo–Mo pairs at 6.13 Å, none at 6.57 Å and half at 6.70 Å", "energy_meV_per_magnetic_atom": 0.0}, {"order": "spins opposed in none of the Mo–Mo pairs at 6.13 Å, none at 6.57 Å and all at 6.70 Å", "energy_meV_per_magnetic_atom": 0.1}, {"order": "spins opposed in none of the Mo–Mo pairs at 6.13 Å, all at 6.57 Å and all at 6.70 Å", "energy_meV_per_magnetic_atom": 0.2}, {"order": "spins opposed in all of the Mo–Mo pairs at 6.13 Å, half at 6.57 Å and half at 6.70 Å", "energy_meV_per_magnetic_atom": 0.6}]}, "structure": {"cell": {"a": 11.625, "b": 6.134, "c": 11.91, "beta": 101.48}, "sites": [["Rb", "4e", 0, 0.095, 0.25], ["Mo", "4c", 0.25, 0.25, 0], ["Cl", "8f", 0.0776, 0.4015, 0.8965], ["Cl", "8f", 0.1467, 0.0631, 0.5347], ["Cl", "8f", 0.213, 0.4109, 0.1686]], "relaxed_in": "r²SCAN+U+rVV10 (U = 2.7 eV on Mo)", "starting_structure": "a guess, made by putting other elements into another crystal's structure, and relaxing or resizing it with learned potentials"}, "ground_state": {"method": "r²SCAN+U+rVV10", "program": "dft", "energy_above_hull_meV_per_atom": 2}, "notes_on_the_results": {"notes": ["By their coarse meshes of k-points, the list's energies can be several meV off.", "The lowest orders that were compared lie within 1 meV per magnetic atom of each other, so in this method the crystal would order only below about 10 K, if at all, unless other pairs of spins couple more strongly.", "The magnetic order is undecided, since the lowest states are too close to rank with confidence. One of them has opposed spins and no net moment, and the values are for another.", "This is the lowest state found from ten collinear starts. The list's distances and energies, per Mo, are from rougher runs with fewer k-points, on the structure relaxed from parallel spins. With the full k-points, and relaxed only where that promised a gain, the best other state of short period (spins opposed in none of the pairs at 6.13 Å, none at 6.57 Å and all at 6.70 Å) lies 0.1 meV per Mo higher. An order that turns over less often, as with two layers up and two down, or unevenly, as with one spin in four, lies closer to parallel spins, at 0.0 meV per Mo with the full k-points, but isn't counted as the best other state. The gap depends on the order: in r²SCAN+U+rVV10 and on the same k-points, another state, with opposed spins and no net moment, has a gap that is 0.12 eV wider. In the rougher runs, an opposed order at +0.2 meV per Mo has a gap in r²SCAN+U+rVV10 that is 0.25 eV wider than parallel spins'. The list leaves out further states, from +0.2 up.", "The electrons with a U may settle in several states, and this is the lowest that a search found in this cell.", "The gap in r²SCAN+U+rVV10 may be too narrow, but a U on Mo or W can also open a gap in a crystal that is really a metal."]}}